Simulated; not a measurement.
{"formula": "CsBiGeO4", "space_group": "P2_1/m", "property": "spin–orbit splittings at the band edges", "method": {"name": "r²SCAN with spin–orbit coupling", "program": "dft", "known_error": "In our tests on 11 semiconductors with no atom heavier than tellurium, r²SCAN's split-off energies were typically 5% under the measured ones (in Carrier and Wei, arXiv:cond-mat/0403409), while its gaps are usually too narrow, and its spin splittings have had only one test against measurement (Sakano et al., arXiv:1205.3005)."}, "notes": ["The bands, and so the gap, were made self-consistent with spin–orbit coupling, with no atom moved.", "The crystal has an inversion, which with time reversal keeps every level twofold, so no band's spins are split.", "Coordinates of k are in the reciprocal axes of the conventional cell.", "The remaining notes are on the crystal's structure and ground state.", "With spin–orbit coupling a gap in r²SCAN is usually too narrow, so it needn't be nearer the real one than the gap without."], "values": {"r²SCAN_gap_without_the_coupling_eV": 3.92, "r²SCAN_gap_with_the_coupling_eV": 3.51, "valence_top_at": "near k = (0.5, 0.29, 0)", "conduction_bottom_at": "near k = (0.5, 0.23, −0.5)", "valence_spin_splitting_meV": 0, "valence_spin_splitting_coefficient_α_eV_Å": 0, "conduction_spin_splitting_meV": 0, "conduction_spin_splitting_coefficient_α_eV_Å": 0}, "structure": {"cell": {"a": 6.384, "b": 5.88, "c": 7.933, "beta": 108.67}, "sites": [["Cs", "2e", 0.2112, 0.25, 0.4586], ["Bi", "2e", 0.2704, 0.25, 0.9737], ["Ge", "2e", 0.7661, 0.25, 0.8402], ["O", "2e", 0.9071, 0.25, 0.6877], ["O", "2e", 0.9754, 0.25, 0.0529], ["O", "4f", 0.4085, 0.5118, 0.1698]], "relaxed_in": "r²SCAN", "starting_structure": "a calculated one from the Alexandria database"}, "ground_state": {"method": "r²SCAN", "program": "dft", "energy_above_hull_meV_per_atom": 24, "magnetic_order": "none"}, "notes_on_the_results": {"notes": ["Without the coupling, neither edge is a threefold level that lies clear of the other bands, so no split-off energy is given.", "The remaining notes are on the crystal's structure and ground state.", "Without spin–orbit coupling, a wide gap in r²SCAN of an oxide of Bi is typically within about 10% of the measured edge of absorption."]}, "run_times": {"this_property": ["r²SCAN+SOC single point with band energies (14 atoms, 36 k-points, with a search for the band edges over many further k-points): 20 s on 16 vCPUs (Intel Xeon)."]}}